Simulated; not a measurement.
{"material": "amorphous In₆₈Zn₂₀Sn₁₂ oxide", "family": "amorphous oxide semiconductors", "design": {"base": "In", "second": "Zn", "second_percent": 20, "third": "Sn", "third_percent": 12, "fourth": null, "fourth_percent": 0}, "nominal_atomic_percent": {"In": 27.64, "O": 59.35, "Sn": 4.88, "Zn": 8.13}, "method": "One cell of this glass, which learned potentials quenched from the melt and DFT then relaxed. One cell's values scatter about the glass's. Springs kept the hot anions from pairing. So fast a quench leaves more disorder than a real glass has, and the composition may really crystallise or unmix. VASP then calculated the cells in r²SCAN+rVV10 at one k-point, without spin. A cell counts as relaxed if no force is over 0.15 eV/Å. A learned potential proposes how the ions follow a strain or a field, and directions in which it slides are pinned. That can leave one cell's modulus a fifth too high. The moduli are Voigt's averages, an upper bound. Neighbours are counted within 1.32 times the cation's usual distance to its three nearest anions, and their means are over the cations. The mean bond length averages each kind of bond's median. The formation energy is from the elements' crystals and molecules, whose runs had their own cutoff and k-meshes, with no correction. The electrons' responses are plain r²SCAN's. ε∞ is from our DFT code, by perturbation theory on a 3×3×3 mesh, with the cells as VASP had relaxed them. The ions' part of κ is VASP's, with Born charges from a finite field at one k-point. The spectrum is VASP's, of independent electrons on a 3×3×3 mesh, with the empty bands raised by HSE06's shift. Tauc's line is fitted where α is 30,000 to 200,000 per cm, and no gap is given where it ends well below the cells' lowest transitions. The index is at 633 nm, from our DFT code's ε∞, with that spectrum's dispersion.", "check_against_measurements": {"summary": "Against measurements on dense films and bulk glasses of oxides and oxynitrides, this method's mean error, and its root-mean-square error in a change, were: density 1% low and 5% (45 cases); Young's modulus 18% low and 21% (29 cases); index 1% high and 3% (34 cases); dielectric constant κ 3% low and 37% (76 cases); Tauc gap 13% low and 23% (31 cases, and 1 with no value). Over amorphous materials of all sorts, they were 1% high and 2% for 50 bond lengths, and 1% high and 13% for 53 coordination numbers. No formation energy or thermal conductivity was compared. Those cases had ε∞ from VASP's finite field at one k-point, so the index and κ with our DFT code's ε∞ haven't been compared with measurements.", "properties": {"density": {"bar": "met", "least_change_taken_as_resolved": "12%"}, "Young's modulus": {"bar": "missed, with an error in a change of 21% (23% among films), against a bar of 11% and 64% for predicting no change", "least_change_taken_as_resolved": "26%"}, "refractive index": {"bar": "missed, with an error in a change of 4.1% among films, against a bar of 3.5% and 19% for predicting no change", "least_change_taken_as_resolved": "7%"}, "dielectric constant κ": {"bar": "missed, with an error in a change of 37% (45% among films), against a bar of 15% and 90% for predicting no change", "least_change_taken_as_resolved": "57%"}, "mean bond length": {"bar": "missed, with an error in a change of 2.7% among films, against a bar of 2% and 22% for predicting no change", "least_change_taken_as_resolved": "4%"}, "mean coordination number": {"bar": "missed, with an error in a change of 13% (15% among films), against a bar of 10% and 69% for predicting no change", "least_change_taken_as_resolved": "17%"}}}, "atoms_in_the_cell": {"In": 28, "O": 60, "Sn": 5, "Zn": 8}, "density_g_per_cm3": 6.653, "youngs_modulus_gpa": 107.444, "mean_coordination": 5.366, "mean_bond_length_angstrom": 2.123, "formation_energy_ev_per_atom": -1.749, "static_dielectric_constant": 17.091, "refractive_index": 2.197, "bulk_modulus_gpa": 115.602, "shear_modulus_gpa": 39.939, "electronic_dielectric_constant": 4.488, "hse06_gap_between_levels_at_gamma_ev": 2.093, "failures": [], "structure_from_the_learned_potential": {"cubic_cell_side_angstrom": 10.996, "positions_angstrom": {"In": [[5.598, 2.045, 7.69], [8.785, 4.439, 4.341], [7.968, 10.335, 6.593], [2.871, 2.608, 0.305], [6.232, 0.808, 0.995], [8.2, 9.335, 2.61], [2.927, 8.863, 4.308], [8.126, 4.286, 9.801], [10.277, 9.096, 9.655], [2.425, 1.384, 5.79], [2.645, 7.716, 9.914], [0.509, 4.909, 10.432], [0.338, 8.376, 6.78], [0.499, 7.905, 1.883], [2.285, 4.223, 7.786], [8.438, 6.396, 1.164], [3.161, 5.812, 1.86], [5.719, 6.799, 4.058], [5.348, 8.262, 1.18], [6.853, 5.1, 6.858], [7.572, 7.738, 8.846], [1.102, 5.913, 4.876], [5.091, 5.43, 9.745], [8.287, 1.162, 9.755], [4.11, 7.186, 6.999], [8.584, 2.534, 1.889], [5.999, 4.039, 1.578], [0.759, 3.045, 3.001]], "O": [[10.576, 2.297, 1.45], [4.929, 5.619, 5.779], [0.144, 9.418, 0.493], [10.298, 0.309, 9.809], [4.878, 8.32, 5.36], [3.749, 2.893, 6.984], [6.348, 2.099, 2.689], [6.954, 7.428, 2.366], [7.55, 1.21, 7.734], [2.203, 7.448, 5.936], [3.105, 10.392, 5.902], [3.648, 2.178, 4.249], [8.379, 5.82, 8.332], [0.877, 1.433, 4.309], [6.263, 0.359, 5.329], [9.572, 7.57, 2.655], [8.544, 0.528, 0.818], [1.132, 8.813, 8.661], [1.943, 4.024, 1.59], [10.779, 4.589, 3.901], [1.629, 3.197, 9.687], [3.286, 5.887, 8.6], [8.605, 9.414, 4.744], [4.736, 4.827, 3.173], [1.649, 6.636, 3.064], [2.255, 4.342, 5.57], [8.905, 2.251, 3.968], [1.763, 9.391, 2.588], [1.3, 6.711, 0.202], [6.158, 3.245, 5.713], [8.898, 7.794, 10.534], [7.59, 6.172, 5.011], [6.209, 8.534, 10.28], [6.299, 0.466, 9.983], [9.284, 8.88, 7.775], [6.398, 10.004, 1.956], [6.801, 5.502, 0.058], [8.839, 4.056, 6.377], [9.631, 4.894, 0.196], [1.423, 0.995, 7.585], [4.164, 7.546, 2.81], [9.526, 2.78, 8.952], [7.925, 4.551, 2.434], [4.417, 4.0, 0.199], [6.466, 9.379, 7.664], [3.736, 9.483, 0.024], [0.556, 9.496, 5.104], [5.887, 6.612, 8.11], [4.168, 1.169, 1.025], [1.611, 0.849, 0.784], [7.35, 2.759, 0.168], [4.109, 6.737, 0.182], [4.4, 0.334, 8.083], [0.541, 5.254, 8.312], [9.622, 0.621, 6.251], [10.391, 6.714, 5.875], [3.728, 8.775, 8.406], [9.969, 10.586, 2.722], [6.271, 3.858, 8.586], [4.019, 10.406, 3.208]], "Sn": [[10.633, 0.325, 0.91], [4.267, 3.879, 5.062], [10.442, 0.024, 4.578], [5.228, 9.92, 9.269], [2.976, 10.584, 1.536]], "Zn": [[7.176, 1.928, 4.674], [2.505, 10.362, 7.847], [9.03, 7.51, 4.709], [5.033, 0.864, 3.752], [9.068, 2.298, 7.028], [5.044, 10.099, 6.191], [9.949, 5.389, 7.322], [0.322, 1.787, 8.916]]}}, "structure_relaxed_by_dft": {"cubic_cell_side_angstrom": 10.972, "positions_angstrom": {"In": [[5.549, 2.007, 7.655], [8.783, 4.429, 4.337], [7.949, 10.34, 6.625], [2.915, 2.548, 0.248], [6.258, 0.767, 1.01], [8.205, 9.311, 2.593], [2.91, 8.859, 4.313], [8.108, 4.269, 9.775], [10.244, 9.071, 9.646], [2.409, 1.357, 5.728], [2.612, 7.685, 9.87], [0.547, 4.826, 10.472], [0.333, 8.443, 6.735], [0.496, 7.879, 1.876], [2.271, 4.176, 7.759], [8.436, 6.365, 1.172], [3.144, 5.809, 1.828], [5.698, 6.755, 4.016], [5.351, 8.201, 1.152], [6.831, 5.088, 6.827], [7.54, 7.716, 8.834], [1.08, 5.911, 4.873], [5.076, 5.404, 9.694], [8.293, 1.153, 9.746], [4.078, 7.167, 6.97], [8.597, 2.518, 1.888], [5.988, 4.006, 1.557], [0.831, 3.063, 2.949]], "O": [[10.579, 2.302, 1.429], [4.892, 5.608, 5.747], [0.187, 9.391, 0.48], [10.286, 0.305, 9.802], [4.857, 8.256, 5.302], [3.743, 2.856, 6.909], [6.365, 2.086, 2.698], [6.943, 7.374, 2.351], [7.505, 1.235, 7.742], [2.169, 7.476, 5.904], [3.182, 10.395, 5.948], [3.585, 2.217, 4.161], [8.354, 5.813, 8.324], [0.874, 1.48, 4.275], [6.205, 0.442, 5.373], [9.553, 7.552, 2.674], [8.554, 0.51, 0.867], [1.101, 8.799, 8.636], [1.928, 4.031, 1.463], [10.763, 4.57, 3.869], [1.659, 3.137, 9.641], [3.267, 5.857, 8.551], [8.534, 9.434, 4.745], [4.716, 4.804, 3.129], [1.632, 6.586, 3.046], [2.239, 4.35, 5.563], [8.954, 2.134, 3.969], [1.776, 9.342, 2.586], [1.281, 6.688, 0.193], [6.161, 3.272, 5.651], [8.846, 7.815, 10.554], [7.566, 6.155, 4.995], [6.137, 8.449, 10.212], [6.417, 0.301, 10.012], [9.202, 8.879, 7.781], [6.375, 9.941, 1.981], [6.787, 5.483, 0.056], [8.835, 4.069, 6.361], [9.615, 4.879, 0.199], [1.383, 1.013, 7.511], [4.144, 7.527, 2.772], [9.513, 2.779, 8.953], [7.916, 4.504, 2.45], [4.438, 3.944, 0.153], [6.363, 9.42, 7.612], [3.721, 9.44, 0.025], [0.568, 9.648, 5.131], [5.869, 6.604, 8.056], [4.206, 1.138, 1.023], [1.639, 0.852, 0.842], [7.345, 2.726, 0.159], [4.085, 6.693, 0.144], [4.244, 0.488, 8.404], [0.537, 5.194, 8.337], [9.598, 0.645, 6.304], [10.365, 6.745, 5.878], [3.698, 8.753, 8.374], [10.007, 10.51, 2.719], [6.242, 3.838, 8.545], [3.989, 10.414, 3.255]], "Sn": [[10.644, 0.314, 0.924], [4.248, 3.872, 5.03], [10.349, 0.155, 4.558], [5.171, 9.902, 9.268], [2.999, 10.536, 1.549]], "Zn": [[7.185, 1.938, 4.653], [2.518, 10.404, 7.877], [8.975, 7.522, 4.73], [5.01, 0.915, 3.74], [9.031, 2.326, 7.04], [5.093, 10.001, 6.08], [9.942, 5.416, 7.334], [0.32, 1.773, 8.878]]}}, "run_times": ["r²SCAN response to a field in our DFT code, 4 runs (101 to 103 atoms): 29 to 32 s each on one H100."]}